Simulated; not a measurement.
{"formula": "LaS2", "space_group": "Pnma", "property": "dielectric response", "method": {"name": "r²SCAN perturbation theory, at 0 K", "program": "dft", "known_error": "In our tests against measurements, in r²SCAN, electronic permittivities of main-group and closed-shell compounds were typically 4% too high (65 crystals), and static ones under 20 were 4% off (85, mostly measured at room temperature)."}, "notes": ["In our tests on crystals that have gaps under 1.5 eV and no Pb or Bi, the electronic permittivity was up to 40% off.", "The indices and the reflectance, at normal incidence, hold well below the gap and above the vibrations, and the polarisability is by Clausius and Mossotti's relation. A single permittivity is a mean over directions, and the single index and the reflectance follow from the mean electronic permittivity. The principal indices are listed lowest first, and the birefringence is their spread.", "Tensors have x along a and y in the plane of a and b, and a Born tensor is that of the atom at its site's listed position, with a row for each direction of the field. An element's sites are numbered in the structure's order.", "The listed frequencies are harmonic, at Γ and transverse, with each degenerate set given once. Stability away from Γ wasn't calculated."], "caution": "Some of these results are doubtful; see the notes after them.", "values": {"static_permittivity": 18.3, "electronic_permittivity": 7.47, "ionic_permittivity": 10.8, "refractive_index": 2.73, "principal_refractive_indices": [2.627, 2.697, 2.867], "birefringence": 0.24, "reflectance_below_the_gap": 0.215, "electronic_polarisability_Å3_per_formula_unit": 11.4, "static_permittivity_tensor": [[19.6, 0, 0], [0, 16.3, 0], [0, 0, 18.9]], "electronic_permittivity_tensor": [[8.22, 0, 0], [0, 6.9, 0], [0, 0, 7.27]], "born_charges_e": [{"site": "La", "mean": 4.16, "tensor": [[4.09, -0.06, -0.04], [-0.14, 4.35, 0.3], [-0.27, 0.15, 4.05]]}, {"site": "S1", "mean": -1.29, "tensor": [[-0.36, 0, 0.79], [0, -2.12, 0], [0.56, 0, -1.4]]}, {"site": "S2", "mean": -1.63, "tensor": [[-2.02, 0, -0.61], [0, -1.97, 0], [-0.74, 0, -0.89]]}, {"site": "S3", "mean": -2.7, "tensor": [[-2.9, -0.01, -0.25], [-0.03, -2.31, -0.03], [-0.16, 0.09, -2.9]]}], "infrared_active_frequencies_cm-1": [49, 79, 84, 92, 101, 123, 137, 155, 155, 157, 157, 165, 182, 187, 218, 225, 226, 254, 259, 261, 278, 279, 285, 434, 444], "permittivity_that_each_adds": [0.03, 0.0, 0.3, 0.66, 0.31, 0.52, 0.19, 0.03, 1.4, 0.21, 2.0, 0.41, 0.92, 2.72, 0.14, 0.01, 0.66, 0.08, 0.0, 0.04, 0.01, 0.14, 0.0, 0.0, 0.02], "other_optical_frequencies_cm-1": [46, 52, 53, 67, 73, 78, 82, 83, 88, 90, 102, 121, 133, 145, 147, 152, 154, 156, 168, 169, 171, 172, 175, 189, 196, 204, 217, 220, 231, 236, 236, 238, 244, 249, 255, 260, 261, 263, 279, 282, 282, 287, 434, 444], "highest_polar_longitudinal_frequency_cm-1": 447}, "structure": {"cell": {"a": 8.183, "b": 16.423, "c": 4.165}, "sites": [["La", "8d", 0.13, 0.1117, 0.216], ["S", "4c", 0.0995, 0.25, 0.6592], ["S", "4c", 0.3939, 0.25, 0.143], ["S", "8d", 0.1255, 0.5672, 0.2378]], "relaxed_in": "r²SCAN", "starting_structure": "a measured one from the Crystallography Open Database"}, "ground_state": {"method": "r²SCAN", "program": "dft", "energy_above_hull_meV_per_atom": 0, "magnetic_order": "none"}, "notes_on_the_results": {"notes": ["The k-mesh may be coarse for the vibrations. It wasn't refined further, since a small error in their forces would change the static permittivity by under 4%.", "The least direct gap is only 1.47 eV in r²SCAN, whose gaps are usually too narrow, so the electronic permittivity and the figures that grow with it may be too large. In our tests r²SCAN's ε∞ was 7% above measurement in GaAs, but 29% in Cu₂O, whose band edge has d states.", "Of the 10.8 that the ions add to the mean permittivity, 2.72 comes from the vibration at 187 cm⁻¹ (kinetic energy 66% S and 34% La), 2.00 from that at 157 cm⁻¹ (86% S and 14% La) and 1.40 from that at 155 cm⁻¹ (83% S and 17% La). The lowest vibration that adds 0.1 or more is at 84 cm⁻¹ (97% La), and adds 0.30. The polar vibrations' mean frequency, weighted by what each adds and taken over inverse squares, is 149 cm⁻¹.", "The lowest optical vibration's kinetic energy is 83% La and 17% S, and the highest one's 100% S.", "The structure's symmetry forbids piezoelectricity.", "The remaining notes are on the crystal's structure and ground state.", "At its size, the gap in r²SCAN is typically 20 to 40% too narrow, by our tests, and can be under half the real one."]}, "run_times": {"this_property": ["r²SCAN DFPT Γ-point phonons, permittivity and Born charges with their ground state (24 atoms, 40 k-points, further k-points of its own for the field's response): 2.1 min on 16 vCPUs (AMD EPYC)."]}}